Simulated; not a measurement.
{"formula": "Ca3SiO", "space_group": "Pnma", "property": "point defect", "of": {"defect": "O on Si's site"}, "method": {"name": "DD-RSH-CAM supercell at one k-point, with the atoms held where r²SCAN left them after a search in PBEsol, and corrected for its size", "program": "VASP 6.6.1, with our DFT code for the band gap and the permittivities, and pydefect 0.10.1 for the correction", "known_error": "This sort of defect wasn't checked systematically, but donors' levels deeper than 0.1 eV were 0.4 eV from measured ones on average, and anion vacancies' 0.2 eV."}, "notes": ["Those differ slightly, which adds to the error of any difference between the runs, and can by itself fail a check.", "Only the nearest neighbours are listed, so longer bonds may be left out.", "In our tests on nine oxides of Zn, Cd or main-group metals, DD-RSH-CAM's gap was always wider than the measured one, by 0.7 eV on average. So this gap may be too wide, and levels may lie nearer one edge or both than is given."], "caution": "Some of these results are doubtful; see the notes after them.", "values": {"host_band_gap_eV": 0.54, "stable_charges": [1, 0], "further_charges_may_be_stable": true, "transition_levels": [{"charges": "+1/0", "above_valence_band_eV": 0.28, "below_conduction_band_eV": 0.25}]}, "structure": {"cell": {"a": 6.638, "b": 9.396, "c": 6.656}, "sites": [["Ca", "4c", -0.0016, 0.25, 0.035], ["Ca", "8d", 0.2366, 0.5177, 0.2634], ["Si", "4c", 0.0055, 0.25, 0.5009], ["O", "4a", 0, 0, 0]], "relaxed_in": "r²SCAN", "starting_structure": "a measured one from the Crystallography Open Database"}, "ground_state": {"method": "r²SCAN", "program": "our DFT code", "energy_above_hull_meV_per_atom": 0, "magnetic_order": "none"}, "notes_on_the_results": {"notes": ["Charges from +2 to 0 were calculated, in a supercell of 80 atoms whose images lie 13.3 Å apart. There, at one mean-value k-point, away from Γ, VASP relaxed twelve defect structures with PBEsol, and then, with r²SCAN, the best at each charge that the defect held. A relaxation stops, often at its first step in the second functional, once it is predicted to gain under 4 meV more in the first or 8 meV in the second, and that gain is counted. One that runs out of steps may have up to 50 meV left. The size correction (after Kumagai and Oba) uses a static permittivity of 28 to 32 by axis, from our DFT code's perturbation theory with r²SCAN. That functional gives this crystal a direct gap of only 0.33 eV, so the permittivity is a rough one, from a coarse k-mesh that avoids the points of high symmetry.", "VASP then ran DD-RSH-CAM on three of the defect's structures and on the perfect cell, with the atoms held. Those are the states that were stable in r²SCAN or might become so, and the hybrid hasn't tested any other charge. The valence-band top is the perfect cell's highest level, moved by r²SCAN's step from its k-point to the true top, and the gap of 0.5 eV is DD-RSH-CAM's by our DFT code. DD-RSH-CAM's share of exact exchange falls from 100% at short range to 7% at long range, which is the inverse of the crystal's electronic permittivity, and is half way between at 0.4 Å.", "As the Fermi level rises through the gap, the defect's charge goes from +1 to 0. (+1/0) lies 0.28 eV above the valence-band top and 0.25 eV below the conduction-band bottom. No negative state was found to be stable in the gap.", "Counting from the valence-band top, the study from r²SCAN's energies, in HSE06's gap of 0.6 eV, has (+1/0) at 0.39 eV. That puts (+1/0) 0.23 eV below HSE06's conduction-band bottom.", "At a charge of +1, with one unpaired electron, it has 5 Ca at 2.28 to 2.41 Å, where Si had 12 Ca at 3.10 to 3.56 Å (of which 7 Ca are now 3.99 to 4.89 Å away), and lies 1.5 Å off the site. At a charge of 0, it has 5 Ca at 2.22 to 2.37 Å, where Si had 12 Ca at 3.10 to 3.56 Å (of which 7 Ca are now 3.98 to 4.94 Å away), and lies 1.7 Å off the site.", "No run was made at a negative charge, since the search stops where PBEsol shows no level of the defect's own for more electrons, so such a state isn't ruled out.", "The remaining notes are on the crystal's structure and ground state.", "In r²SCAN, a gap as narrow as this crystal's is often half the real one, or less."]}, "run_times": {"this_property": ["Our DFT code, r²SCAN DFPT permittivity and Born charges with their ground state (20 atoms, 96 k-points, 968-point k-mesh for the density and further k-points of its own for the field's response): 5.1 min on 16 vCPUs (AMD EPYC).", "Our DFT code, RPA@r²SCAN dielectric matrix at one q-point with its ground state (20 atoms, 2 k-points, 1,732 empty bands, 150 eV screening cutoff): 73 s on 16 vCPUs (AMD EPYC).", "Our DFT code, DD-RSH-CAM single point (20 atoms, 32 k-points): 3.5 min on 16 vCPUs (AMD EPYC).", "Our DFT code, r²SCAN single point (20 atoms, 24 k-points): 11 s on 4 vCPUs (AMD EPYC).", "Our DFT code, HSE06 single point (20 atoms, 32 k-points): 1.8 min on 16 vCPUs (AMD EPYC).", "Our DFT code, r²SCAN single point with band energies (20 atoms, 54 k-points, bands at 4 k-points): 20 s on 4 vCPUs (AMD EPYC).", "Our DFT code, r²SCAN DFPT permittivity and Born charges with their ground state (20 atoms, 24 k-points): 2.4 min on 16 vCPUs (AMD EPYC).", "Our DFT code, r²SCAN DFPT Γ-point phonons with their ground state (20 atoms, 24 k-points): 23 min on 16 vCPUs (AMD EPYC).", "pydefect, finite-size charge corrections, 11 runs: 2 to 3 s each on 4 vCPUs, summing to 24 s.", "Its runs, timed or not, include those on the perfect crystal, and the semilocal search for the defect's structures."]}}